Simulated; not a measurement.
{"formula": "C8H12CdCl2N6O6", "space_group": "P-1", "property": "Bader charges", "method": {"name": "r²SCAN+rVV10, with Bader's analysis of the density", "program": "our DFT code", "known_error": "In our tests on over 100 crystals, our DFT code's and VASP's mean charges of an element differed by 0.01 e in the median, and by about 0.3 e at most, in perchlorates, where our DFT code's match a calculation with all the electrons."}, "notes": ["Sites are numbered by element in the order of the structure's list, and are given only where an element's atoms differ by 0.05 e or more.", "A Bader charge is not an oxidation state: in a salt it's usually smaller, and in an alloy it also counts how the atoms share the space.", "Our own script averages the atoms' charges, and gives any maximum of the density on a bond between two like atoms of a non-metal or metalloid to those atoms.", "The remaining notes are on the crystal's structure and ground state.", "The gap in r²SCAN+rVV10 is typically 20 to 30% too narrow, by our tests."], "structure": {"cell": {"a": 7.208, "b": 9.765, "c": 10.818, "alpha": 81.65, "beta": 81.91, "gamma": 77.16}, "sites": [["Cd", "1a", 0, 0, 0], ["Cd", "1d", 0.5, 0, 0], ["C", "2i", 0.0213, 0.313, 0.8537], ["C", "2i", 0.0977, 0.5392, 0.7306], ["C", "2i", 0.1136, 0.1672, 0.7174], ["C", "2i", 0.1469, 0.2998, 0.6583], ["C", "2i", 0.1663, 0.0568, 0.6467], ["C", "2i", 0.2707, 0.2178, 0.4772], ["C", "2i", 0.3018, 0.5583, 0.7263], ["C", "2i", 0.3841, 0.5227, 0.8491], ["O", "2i", 0.1561, 0.7985, 0.5184], ["O", "2i", 0.2894, 0.6749, 0.3657], ["O", "2i", 0.2905, 0.4965, 0.9505], ["O", "2i", 0.3808, 0.868, 0.3849], ["O", "2i", 0.4318, 0.4756, 0.1621], ["O", "2i", 0.4669, 0.194, 0.8457], ["N", "2i", 0.0334, 0.1801, 0.8398], ["N", "2i", 0.0858, 0.3905, 0.7472], ["N", "2i", 0.2215, 0.3293, 0.5417], ["N", "2i", 0.2462, 0.0855, 0.5282], ["N", "2i", 0.2733, 0.7773, 0.4238], ["N", "2i", 0.3531, 0.2322, 0.3586], ["H", "2i", 0.0325, 0.6404, 0.0602], ["H", "2i", 0.0046, 0.5897, 0.8069], ["H", "2i", 0.0442, 0.5868, 0.6415], ["H", "2i", 0.1497, 0.9493, 0.6764], ["H", "2i", 0.2909, 0.0023, 0.4729], ["H", "2i", 0.3046, 0.6698, 0.6958], ["H", "2i", 0.3535, 0.3317, 0.3167], ["H", "2i", 0.5551, 0.2448, 0.8689], ["H", "2i", 0.3517, 0.1604, 0.3], ["H", "2i", 0.3985, 0.4985, 0.6564], ["H", "2i", 0.3843, 0.4836, 0.077], ["H", "2i", 0.5226, 0.1691, 0.7608], ["Cl", "2i", 0.1866, 0.1143, 0.1359], ["Cl", "2i", 0.3202, 0.8449, 0.905]], "relaxed_in": "r²SCAN+rVV10", "starting_structure": "a measured one from the Crystallography Open Database"}, "values": {"mean_charges_e": {"Cd": 1.26, "C": 0.88, "O": -0.91, "N": -0.94, "H": 0.35, "Cl": -0.69}, "charges_of_unlike_sites_e": {"C1": 1.13, "C2": 0.36, "C3": 0.51, "C4": 1.14, "C5": 0.54, "C6": 1.71, "C7": 0.0, "C8": 1.65, "O1": -0.56, "O2": -0.52, "O3": -1.26, "O4": -0.65, "O5": -1.24, "O6": -1.21, "N1": -1.28, "N2": -1.33, "N3": -1.28, "N4": -1.34, "N5": 0.88, "N6": -1.28, "H1": 0.18, "H2": 0.08, "H3": 0.1, "H4": 0.18, "H5": 0.55, "H6": 0.1, "H7": 0.48, "H8": 0.59, "H9": 0.48, "H10": 0.1, "H11": 0.66, "H12": 0.64}, "mean_basin_volumes_Å3": {"Cd": 15.2, "C": 7.2, "O": 16.4, "N": 13.1, "H": 4.2, "Cl": 31.6}}, "ground_state": {"method": "r²SCAN+rVV10", "program": "our DFT code", "energy_above_hull_meV_per_atom": 246, "magnetic_order": "none"}, "run_times": {"this_property": ["Our DFT code, r²SCAN+rVV10 single point with Bader charges (70 atoms, 60 k-points): 65 s on 16 vCPUs (AMD EPYC)."]}}